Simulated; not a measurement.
{"step": "NH3* → NH2* + H*", "covered_by": "cymene*, 1 in the cell, or 0.6 a nm²", "abbreviations": {"cymene": "p-cymene, C10H14"}, "face": "Ru(0001)", "about": "Part of a network of reactions for the thermal atomic layer deposition of Ru on itself. The slab was cut from the crystal at rev-vdW-DF2's lattice (a = 2.711, c = 4.276 Å), and is 6.4 Å thick, with its lowest 50% of atoms held. In rev-vdW-DF2's tests of this slab with Cl, CO and an adatom, a finer k-mesh than the energies' moved an energy of adsorption by up to 0.01 eV (0.5%), a wider cell (where the site was the same) by 0.01 eV (0.6%), and more held layers by 0.07 eV (3.3%), where the percentages are of those energies' mean size.", "method": "Plane-wave PAW DFT in our DFT code. rev-vdW-DF2 made the structures and vibrations, from starts that learned potentials proposed, and r²SCAN+rVV10, optB88-vdW and RPBE are single points on those structures. optB88-vdW is close kin to rev-vdW-DF2, so their agreement shows little. RPBE has no dispersion, so it binds large fragments too weakly, to the slab and to each other. A star marks what is adsorbed. Energies are electronic, with no zero-point energy unless they say so. PET-MAD ran with D3 dispersion. The slab is Ru100, with its lowest 50 atoms held, in a cell of 1.59 nm² by 25 Å, with a dipole correction. Its k-mesh is 2×2 shifted for structures and 3×3 shifted for energies, which are extrapolated from a Gaussian smearing of 0.2 eV. Each energy had a search for lower electronic states. rev-vdW-DF2's also tested for a magnet, and the other methods have spin only where it found one. In a bond or a structure the slab's atoms are marked (s) and the layer's (l), and z is from the slab's highest atom under the layer alone. Atoms count as bonded within 1.22 times the sum of their covalent radii plus 0.1 Å, and hollows of different stacking aren't told apart. Wavenumbers are with the slab held still, so by the reduced mass the stretch of a bond to one of its atoms is too low, by up to about half where that atom is much the lighter. The layer is held still too, so the stretch of a heavy atom's bond to one of its light atoms can be several times too low. The layer's copies are spectators, and whatever the equation names is added to them. Every structure has that same count, which stay whole on the slab but are arranged anew, and its energy is taken against the layer alone, as its own search arranged it, which needn't be the lowest way. What is added can squeeze the spectators into the rest of a small cell, which can cost more than on a wide face at this coverage. Only a metal atom that is added, bare or in a complex, may bond to spectators, and not if one of its ligands is their like. Any other bond to one counts as another species, and so as another step. Whether such a layer would form, or last at a process's temperature, isn't tested here. Each reactant and product is at its lowest found, in a cell of its own with the whole layer.", "the_layer_alone_in_rev-vdW-DF2": {"copies_by_their_bonds": {"C to 1 Ru (×5); H to 1 Ru": 1}}, "search": "The learned potential PET-MAD began 18 scans and 40 guesses with the bonds half made, tried tops in 112 further arrangements of the spectators, and refined the lowest. DFT tried 3 of its lowest paths, and a lower one may exist. Moves between sites, of the spectators too, are taken to be faster than the step.", "known_errors": ["Against 15 barriers of small molecules on Ru, Rh, Ir and NiAl, derived from measurements (three are those of functionals that match molecular beams, one of them RPBE), the mean absolute error was 0.41 eV (46% of the mean size) in rev-vdW-DF2, 0.50 (55%) in r²SCAN+rVV10, 0.35 (39%) in optB88-vdW and 0.16 (18%) in RPBE. On average rev-vdW-DF2 put the 7 from the gas 0.56 eV (77%) too low, the 5 splittings on the surface 0.29 eV (31%) too low and the 3 recombinations 0.28 eV (22%) too high. In rev-vdW-DF2, 29 differences between them of over 0.2 eV (0.87 on average) were 58% off, and 86% had the right sign. So rev-vdW-DF2 missed our pass mark (0.2 eV and 25%, with differences under 50% off and 85% right in sign). RPBE met it. Trends between faces are barely tested. No measured case had a halogen, a precursor or a large ligand, or was on Mo or a silicide.", "That check is of clean faces. Among spectators only two values were checked, water's binding among O on Ru and CO's barrier to burning among O on Rh (with 0.44 of a layer, against the measured 0.5), and the mean absolute error was 0.18 eV (20% of the mean size) in rev-vdW-DF2, 0.33 (37%) in r²SCAN+rVV10, 0.18 (21%) in optB88-vdW and 0.27 (30%) in RPBE. These are too few for a pass.", "A lower arrangement may exist. A fragment that is no step's reactant has seldom had such a start.", "Of 161 random states and tops on covered faces, a search twice as long from another seed found one lower by over 0.1 eV for 29 (18%), by 1.12 eV at most, and only a higher one for 25. It found one for 1 of the 2 that had none.", "In 14 random cases with no spin in the narrower cells, VASP's r²SCAN+rVV10 gave the saddles' heights over their two ends within 0.008 eV of this program's on average (1.0% of their mean size), and 0.04 eV at worst."], "outcome": "The top is a saddle that was converged on DFT's forces, with a negative curvature along its mode. DFT relaxations from its two sides gave the structures before and after it. Those could stop at 0.05 eV/Å, so either may be a shelf and no true minimum.", "top_above_the_reactants_eV": {"covered": {"rev-vdW-DF2": 1.27, "r²SCAN+rVV10": 1.35, "optB88-vdW": 1.3, "RPBE": 1.3, "range": "0.08 eV, 6% of their mean size (0.08 eV without RPBE)"}, "clean": {"rev-vdW-DF2": 1.21, "r²SCAN+rVV10": 1.24, "optB88-vdW": 1.27, "RPBE": 1.36}}, "top_above_the_free_molecule_eV": {"covered": {"rev-vdW-DF2": 0.24, "r²SCAN+rVV10": 0.22, "optB88-vdW": 0.28, "RPBE": 0.82, "range": "0.60 eV, 154% of their mean size (0.06 eV without RPBE)", "signs": "agree"}, "clean": {"rev-vdW-DF2": 0.03, "r²SCAN+rVV10": -0.06, "optB88-vdW": 0.1, "RPBE": 0.72}}, "top_above_the_products_eV": {"covered": {"rev-vdW-DF2": 1.48, "r²SCAN+rVV10": 1.61, "optB88-vdW": 1.46, "RPBE": 1.34, "range": "0.27 eV, 18% of their mean size (0.15 eV without RPBE)"}, "clean": {"rev-vdW-DF2": 1.39, "r²SCAN+rVV10": 1.48, "optB88-vdW": 1.39, "RPBE": 1.38}}, "reaction_energy_eV": {"covered": {"rev-vdW-DF2": -0.21, "r²SCAN+rVV10": -0.26, "optB88-vdW": -0.16, "RPBE": -0.04, "range": "0.22 eV, 131% of their mean size (0.10 eV without RPBE)", "signs": "agree"}, "clean": {"rev-vdW-DF2": -0.18, "r²SCAN+rVV10": -0.24, "optB88-vdW": -0.12, "RPBE": -0.01}}, "rise_of_the_top_from_the_clean_face_eV": {"rev-vdW-DF2": 0.22, "r²SCAN+rVV10": 0.28, "optB88-vdW": 0.18, "RPBE": 0.1, "range": "0.18 eV, 92% of their mean size (0.10 eV without RPBE)", "signs": "agree"}, "rates": {"about": "By transition-state theory, at kT/h over the highest in free energy of the top and the two sides, with no tunnelling, diffusion or count of equivalent paths. Where two fragments meet, a constant is per site, and is to be multiplied by both coverages. The adsorbate's atoms vibrate harmonically on a rigid slab, with imaginary modes and those under 50 cm⁻¹ raised to that, which understates the entropy of what is loosely bound. They leave out the layer's own vibrations and the entropy of its arrangements.", "°C": [200, 300, 400], "forward": {"rev-vdW-DF2_zero_point_change_to_the_top_eV": -0.25, "rev-vdW-DF2_prefactor_over_the_top_at_300_°C_per_s": "3.5e+12", "log10_rate_constant_per_s": {"rev-vdW-DF2": [1.6, 3.5, 5.0], "r²SCAN+rVV10": [0.7, 2.9, 4.4], "optB88-vdW": [1.3, 3.4, 4.8], "RPBE": [1.3, 3.3, 4.7], "range": [0.9, 0.6, 0.6], "range_without_RPBE": [0.9, 0.6, 0.6]}}, "backward": {"rev-vdW-DF2_zero_point_change_to_the_top_eV": -0.09, "rev-vdW-DF2_prefactor_over_the_top_at_300_°C_per_s": "3.7e+13", "log10_rate_constant_per_s": {"rev-vdW-DF2": [-1.3, 1.3, 3.2], "r²SCAN+rVV10": [-2.7, 0.2, 2.3], "optB88-vdW": [-1.1, 1.5, 3.4], "RPBE": [0.1, 2.5, 4.3], "range": [2.8, 2.3, 2.0], "range_without_RPBE": [1.6, 1.3, 1.1]}}, "from_the_gas": {"about": "Of an ideal gas that is trapped at every collision, and then either leaves or takes this step, on 15 sites a nm². It assumes a free way to where the path begins, which may be a ready hole in the layer, so the real chance may be orders of magnitude lower.", "collisions_per_site_and_s_at_10_Pa": [20000.0, 18000.0, 16000.0], "log10_chance_per_collision_if_the_way_in_is_free": {"rev-vdW-DF2": [-3.9, -3.6, -3.3], "r²SCAN+rVV10": [-3.6, -3.4, -3.2], "optB88-vdW": [-4.2, -3.9, -3.6], "RPBE": [-10.0, -8.7, -7.7], "range": [6.4, 5.3, 4.5], "range_without_RPBE": [0.6, 0.5, 0.4]}}}, "in_rev-vdW-DF2": {"apart": {"NH3*": "N to 1 Ru", "H*": "H to 3 Ru", "NH2*": "N to 2 Ru"}, "along_the_path": {"before": {"eV_against_the_top_on_the_structures_mesh": -1.15, "parting_N1–H4_Å": 1.03, "bonded": "N to 1 Ru"}, "top": {"eV_against_the_top_on_the_structures_mesh": 0.0, "parting_N1–H4_Å": 1.56, "bonded": "N to 1 Ru; H to 2 Ru"}, "after": {"eV_against_the_top_on_the_structures_mesh": -1.27, "parting_N1–H4_Å": 4.3, "bonded": "N to 2 Ru; H to 3 Ru"}}, "at_the_top": {"bonds_to_the_slab_Å": {"N1–Ru(s)": [2.05], "H4–Ru(s)": [1.93, 1.93]}, "own_bonds_Å": {"N1–H2": 1.02, "N1–H3": 1.02}, "bader_charge_e": -0.27, "bader_charges_e": {"N1": -1.01, "H2": 0.36, "H3": 0.36, "H4": 0.01}, "work_function_eV": {"the_layer_alone": 4.25, "with_it": 4.02}, "wavenumbers_cm-1": "1142i 111 134 425 446 526 625 781 855 1451 3347 3466", "to_the_nearest_spectators_Å": ["N1–H(l) 3.76"], "structure_Å": "N1 0.00 0.00 1.96; H2 0.42 0.74 2.53; H3 -0.40 -0.74 2.54; H4 -1.21 0.69 1.26; Ru(s) 0.54 -0.32 0.00; Ru(s) -2.23 -0.29 -0.05; Ru(s) -0.87 2.07 -0.05; H(l) 3.69 -0.65 2.22"}}, "notes": ["Some of the clean face's values are from a cell of another width."], "doubts": ["The barrier to getting through the layer from the gas has no estimate here, and may be what limits this step."], "run_times": ["a search for a fragment's layers with the learned potential PET-MAD (244 atoms): 3,726 s on 16 vCPUs (AMD EPYC).", "anneals by molecular dynamics, and relaxations with a learned potential, and not DFT (124 atoms): 136 s on one shared H100.", "relaxations with a learned potential, and not DFT (124 atoms): 2 s on one shared H100.", "rev-vdW-DF2 relaxation of a slab in our DFT code, 5 runs (124 atoms): 252 to 509 s each on 16 vCPUs (AMD EPYC).", "a run of our DFT code that needed more memory (124 atoms): 637 s on 16 vCPUs (AMD EPYC).", "rev-vdW-DF2 single point on a slab in our DFT code, with a search for lower electronic states (124 atoms): 344 s on 32 vCPUs (AMD EPYC).", "a search for a fragment's poses with the learned potential PET-MAD (104 atoms): 155 s on 16 vCPUs (Intel Xeon).", "a search for a step's saddles with the learned potential PET-MAD, 2 runs (104 to 128 atoms): 928 to 1,966 s each on 16 vCPUs (AMD EPYC).", "a search for a fragment's poses among spectators with the learned potential PET-MAD (128 atoms): 452 s on 16 vCPUs (AMD EPYC).", "rev-vdW-DF2 search for a saddle and its ends in our DFT code, with the learned potential PET-MAD choosing the steps (128 atoms): 2,072 s on 16 vCPUs (AMD EPYC).", "r²SCAN+rVV10 single point on a slab in our DFT code, with a search for lower electronic states, 2 runs (124 to 128 atoms): 345 to 411 s each on 16 vCPUs (AMD EPYC).", "optB88-vdW single point on a slab in our DFT code, with a search for lower electronic states, 2 runs (124 to 128 atoms): 95 to 154 s each on 16 vCPUs (AMD EPYC).", "RPBE single point on a slab in our DFT code, with a search for lower electronic states, 2 runs (124 to 128 atoms): 77 to 288 s each on 16 vCPUs (AMD EPYC, Intel Xeon).", "rev-vdW-DF2 single point on a slab in our DFT code, with a search for lower electronic states, 2 runs (124 to 128 atoms): 85 to 966 s each on 16 vCPUs (AMD EPYC).", "rev-vdW-DF2 force constants of an adsorbate by finite differences in our DFT code (128 atoms): 1,031 s on 16 vCPUs (AMD EPYC)."]}